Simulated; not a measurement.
{"formula": "Ba6Ga5O", "space_group": "R-3c", "property": "surface energy and work function", "of": {"face": "(0 0 0 1)", "termination": "half a plane of O, with Ga at 1.26 Å beneath it as cut"}, "method": {"name": "r²SCAN on a slab", "program": "dft", "known_error": "In our r²SCAN tests on four faces of Fe and Ni, work functions were 0.25 to 1.0 eV too low, and Fe's mean surface energy matched measurement; other magnets' are untested."}, "notes": ["The slab was started in the crystal's magnetic order, and no other was tried at the face.", "The surface stress is rough: in our test on one face of a metal, it went from 0.8 to 1.9 N/m with the mesh and the thickness.", "The cut leaves half of one plane on each side, and a face that ends in a whole plane can have very different values.", "The cut breaks 5.6 Ba–O (2.76 Å) bonds per nm², for the two new faces together.", "The slab is bare and stoichiometric. A learned potential (PET-OMat) chose its cut and starting positions, from which r²SCAN relaxed it. A reconstruction may have been missed, and no other thickness was tried."], "caution": "The crystal's structure or ground state is in some doubt; see the notes after the results.", "values": {"surface_energy_J_per_m2": 0.53, "work_function_eV": 2.72, "tensile_surface_stress_averaged_over_directions_N_per_m": -0.1, "outer_atoms_move_out_from_slab_middle_A": {"O": -0.66}}, "structure": {"cell": {"a": 7.883, "c": 41.599}, "sites": [["Ba", "36f", 0.0068, 0.4371, 0.2035], ["Ga", "12c", 0, 0, 0.1969], ["Ga", "18e", 0.7999, 0, 0.25], ["O", "6b", 0, 0, 0]], "relaxed_in": "r²SCAN", "starting_structure": "a guess, made by putting other elements into another crystal's structure, and relaxing or resizing it with learned potentials", "slab": {"atoms": 48, "thickness_A": 13.9, "surface_cell": {"a": 7.88, "b": 13.65, "gamma": 90.0}}}, "ground_state": {"method": "r²SCAN", "program": "dft", "energy_above_hull_meV_per_atom": 0, "magnetic_order": "ferromagnetic", "kind_of_order_is_decided_in_this_method": false}, "notes_on_the_results": {"notes": ["Another cut of this face gives 0.54 J/m², as the mean of its two sides.", "The remaining notes are on the crystal's structure and ground state.", "The magnetic order is undecided, since the lowest states are too close to rank with confidence. DFT often gives a metal weak moments that the real one lacks, so this one's may not be real."]}, "run_times": {"this_property": ["The learned potential PET-OMat, first guess at the structure, which DFT may not use (24 atoms): 9 s on 4 vCPUs (AMD EPYC).", "The learned potential PET-OMat, screening and relaxations of candidate slabs, 4 runs: from 59 s (at most 96 atoms, 1 face) to 5.7 min (at most 96 atoms, 12 faces) on 16 vCPUs, summing to 12 min.", "r²SCAN relaxation in a fixed cell, 6 runs (spin-polarised, cell with vacuum): from 84 s (24 atoms, 25 k-points, 4 steps) to 9.1 min (48 atoms, 15 k-points, 7 steps) on 16 vCPUs (AMD EPYC), summing to 35 min.", "r²SCAN relaxation in a fixed cell (96 atoms, 9 k-points, spin-polarised, cell with vacuum, 10 steps): 19 min on 32 vCPUs (AMD EPYC).", "r²SCAN single point, 12 runs (spin-polarised): from 83 s (24 atoms, 49 k-points, cell with vacuum) to 20 min (96 atoms, 16 k-points, cell with vacuum) on 16 vCPUs (AMD EPYC), summing to 84 min.", "Together these used 45 vCPU-hours.", "These runs were for 7 cuts of its faces together."]}}